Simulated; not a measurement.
{"series": "Core levels after adsorption of OHx on fluorinated monoclinic HfO₂(-111), with 18.3 F per nm²", "what_changes": "the number of H", "about": "These values are gathered from the members' own records, and the series may have further members that aren't given here. A pair of members is compared in the methods that have both. The methods disagree on it if two put it in opposite orders, each by more than any stated margin, and it's otherwise too close to tell if one is within that margin. Signs are counted likewise. A percentage is null where the mean size is within the margin. Agreement between methods doesn't show that they're right.", "quantities": [{"quantity": "O 1s binding energy from the clean face's vacuum level, in eV", "methods_and_checks": ["Plane-wave PAW DFT in VASP 6.6.1, as the difference of total energies with and without a core hole, corrected on a surface for the hole's periodic images. Each functional takes the same structure, which r²SCAN+rVV10 in our DFT code relaxed, mostly from a learned potential's proposal. Each element's binding energies are tied to one measured line, so the functionals' agreement on their size shows little, and it's their changes between members that test them. The runs have a frozen core, and on our test molecules r²SCAN's 2p shifts of Al, Si, P and S were on average 6 to 7% larger than all-electron PySCF's, by up to 0.6 eV, and some metals' were off by as large a share or more. A small shift whose initial- and final-state parts nearly cancel can be off by a larger one. A member with unlike atoms of an element gives the sort that its note names. Unless the quantity names an element, that atom can be of another element from one member to the next, as the one that binds comes first. Outside metals each face has its own zero, its vacuum level, so a change of binding energy between faces includes that of their potentials, and spectra wouldn't show it as it stands. Members can differ in their site and coverage, and their own records have the known errors."], "members": [{"member": "O", "note": "1s of O, bonded to O and 3 Hf of the surface; its own record has a doubt; its sort is unchecked against measurements. Its energy was slow to settle, probably as electrons drifted into a level that the hole pulls down, so every functional's value may include some or all of that transfer.", "HSE06": 540.68, "PBEsol": 540.26}, {"member": "H2O", "note": "1s of O in H2O, bonded to 2 H, and to Hf of the surface; its sort is unchecked against measurements", "r²SCAN": 540.88, "HSE06": 540.93, "PBEsol": 540.71}]}, {"quantity": "shift from the substrate's own line, of a surface atom that the species has changed, in eV", "methods_and_checks": ["Plane-wave PAW DFT in VASP 6.6.1, as the difference of total energies with and without a core hole, corrected on a surface for the hole's periodic images. Each functional takes the same structure, which r²SCAN+rVV10 in our DFT code relaxed, mostly from a learned potential's proposal. Each element's binding energies are tied to one measured line, so the functionals' agreement on their size shows little, and it's their changes between members that test them. The runs have a frozen core, and on our test molecules r²SCAN's 2p shifts of Al, Si, P and S were on average 6 to 7% larger than all-electron PySCF's, by up to 0.6 eV, and some metals' were off by as large a share or more. A small shift whose initial- and final-state parts nearly cancel can be off by a larger one. A member with unlike atoms of an element gives the sort that its note names. Unless the quantity names an element, that atom can be of another element from one member to the next, as the one that binds comes first. Outside metals each face has its own zero, its vacuum level, so a change of binding energy between faces includes that of their potentials, and spectra wouldn't show it as it stands. Members can differ in their site and coverage, and their own records have the known errors."], "members": [{"member": "O", "note": "1s of surface O bonded to 3 Hf, and to O of the species; its own record has a doubt; its sort is unchecked against measurements. Its energy was slow to settle, probably as electrons drifted into a level that the hole pulls down, so every functional's value may include some or all of that transfer.", "r²SCAN": 2.88, "HSE06": 3.03, "PBEsol": 2.77}, {"member": "H2O", "note": "4f7/2 of surface Hf bonded to 3 O and 4 F, and to O of the species; its sort is unchecked against measurements", "r²SCAN": 1.09, "HSE06": 1.13, "PBEsol": 1.04}], "agreement": {"margin": 0.1, "all methods": {"on_each_member's_sign": {"agree": 2, "disagree": 0}, "on_each_pair's_order": {"agree": 1, "disagree": 0}}, "HSE06 against r²SCAN": {"on_each_member's_sign": {"agree": 2, "disagree": 0}, "on_each_pair's_order": {"agree": 1, "disagree": 0}, "mean_difference": 0.095, "mean_absolute_difference_as_percent_of_the_mean_size": 4.8, "mean_absolute_difference_in_changes_between_members_as_percent_of_their_mean_size": 6.1}, "PBEsol against r²SCAN": {"on_each_member's_sign": {"agree": 2, "disagree": 0}, "on_each_pair's_order": {"agree": 1, "disagree": 0}, "mean_difference": -0.08, "mean_absolute_difference_as_percent_of_the_mean_size": 4.0, "mean_absolute_difference_in_changes_between_members_as_percent_of_their_mean_size": 3.4}}}]}